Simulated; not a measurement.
{"formula": "ZnS", "space_group": "R3m", "property": "quasiparticle band gap", "method": {"name": "G₀W₀ from r²SCAN, without phonons or spin–orbit coupling, but for the values that name the coupling", "program": "dft", "known_error": "In our tests on 44 semiconductors without heavy atoms, none an oxide, G₀W₀ from r²SCAN missed the measured band gap by 0.15 eV on average, and was more often too wide."}, "notes": ["For the gap with spin–orbit coupling, each band edge is moved as the coupling moves it in r²SCAN.", "Excitons absorb light below this gap: by some tens of meV in a covalent semiconductor, by up to several tenths of an eV in an oxide, and by 1 to 4 eV where molecular ions or separate groups, such as NO₂⁻ or VO₄³⁻, hold them.", "The DFT code gives the quasiparticle levels, and our own scripts extrapolate them in plane waves and k-points and interpolate them onto a denser mesh of k-points."], "values": {"band_gap_eV": 3.75, "gap_type": "direct", "valence_top_at": "Γ", "conduction_bottom_at": "Γ", "least_direct_gap_eV": 3.75, "numerical_error_eV": 0.06, "quasiparticle_weight_at_valence_top": 0.78, "quasiparticle_weight_at_conduction_bottom": 0.81, "gap_between_the_same_states_in_r²SCAN_eV": 2.76, "gap_between_the_same_states_with_bare_exchange_eV": 10.2, "band_gap_with_spin_orbit_eV": 3.73, "least_direct_gap_with_spin_orbit_eV": 3.73}, "measured": ["Measured on ZnS (β (cubic)): band gap 3.6 eV (direct).", "Measured on ZnS (sphalerite, F-43m): band gap 3.54 eV (298 K).", "Measured on ZnS (phase not stated): band gap 3.6 eV (bulk).", "Measured on ZnS (cubic, F-43m): band gap 3.68 eV (298 K).", "Measured on ZnS (sphalerite, F-43m): band gap 3.6 eV."], "structure": {"cell": {"a": 3.807, "c": 46.807}, "sites": [["Zn", "3a", 0, 0, 0], ["Zn", "3a", 0, 0, 0.1334], ["Zn", "3a", 0, 0, 0.2667], ["Zn", "3a", 0, 0, 0.4], ["Zn", "3a", 0, 0, 0.5335], ["S", "3a", 0, 0, 0.0499], ["S", "3a", 0, 0, 0.1834], ["S", "3a", 0, 0, 0.3166], ["S", "3a", 0, 0, 0.45], ["S", "3a", 0, 0, 0.5834]], "relaxed_in": "r²SCAN", "starting_structure": "a measured one from the Crystallography Open Database"}, "ground_state": {"method": "r²SCAN", "program": "dft", "energy_above_hull_meV_per_atom": 0, "band_gap_eV": 2.76, "magnetic_order": "none"}, "notes_on_the_results": {"notes": ["On 25 k-points, with the screening and the empty bands cut off at 100 eV, G₀W₀'s gap is an unconverged 3.69 eV. Extrapolating the mesh, from 16 and 25 points, changes that by +0.03 eV. Extrapolating the basis, by runs with harder PAW files and cutoffs of up to 260 eV on a coarser mesh, and by a remainder that is fitted to higher cutoffs in small cells, changes it by +0.02 eV. The numerical error is about ±0.06 eV, mostly from the basis.", "Spin–orbit coupling changes r²SCAN's gap by under 0.02 eV."]}, "run_times": {"this_property": ["G₀W₀@r²SCAN quasiparticle energies with their ground state, 5 runs (10 atoms): from 9 s (4 k-points, 490 bands, 100 eV screening cutoff) to 31 s (25 k-points, 490 bands, 100 eV screening cutoff) on 4 vCPUs (AMD EPYC), summing to 93 s.", "G₀W₀@r²SCAN quasiparticle energies with their ground state (10 atoms, 4 k-points, 1,929 bands, 260 eV screening cutoff): 20 s on 16 vCPUs (AMD EPYC).", "r²SCAN single point with band energies (10 atoms, 64 k-points, bands at 6 k-points): 7 s on 4 vCPUs (AMD EPYC).", "r²SCAN+SOC single point with band energies (10 atoms, 64 k-points, with a search for the band edges over many further k-points): 13 s on 16 vCPUs (AMD EPYC).", "Together these used 15 vCPU-minutes."]}}